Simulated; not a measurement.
{"formula": "Fe3Pd3Pt2", "space_group": "Pmmm", "property": "orbital make-up of the electronic states", "method": {"name": "r²SCAN, with Löwdin's projections of the states", "program": "our DFT code", "known_error": "In our tests on 61 crystals, our DFT code and VASP agreed within 0.05 eV on a centre and 1 point on a share nine times in ten, but another choice of orbitals often changes a share by 10 to 60% of itself, and typically moves a centre by 0.1 eV, or by 0.3 for an early metal's d and 0.7 for a metal's p."}, "notes": ["Our DFT code projects the states on free atoms' orbitals, made orthogonal by Löwdin's method, and our own script averages over energy, so counts and shares are approximate.", "A shell's centre is the mean energy of the middle 80% of its filled states, over all its element's atoms, and its marks are the means around their 10% and 90% points. Its count includes its share of the bonds, so a formally empty shell has one too.", "Energies are from the Fermi level, and states are counted down to −12 eV. A shell may have gaps between its marks, so its centre is a mean and needn't be a level. Weight in a distant band can pull a mark far out, and the centre too.", "Densities of states are of both spins, and are converged to about 5%, except beside narrow peaks and in dips. Those at the Fermi level are averaged over about 0.1 eV, so beside a steep edge they take in its tail.", "The rest of the states lies in shells that aren't named, such as most elements' outer s, or in no orbital, as between the atoms. Most metals' empty p shells aren't projected on, so their neighbours' counts and shares take in part of that weight.", "These states are calculated without spin–orbit coupling, which would split Pt 5d.", "The remaining notes are on the crystal's structure and ground state.", "r²SCAN puts the magnetic metals Cr, Fe and Co too low in energy beside many of their compounds, so one that has been made can seem unstable, most of all where that element is among its competing phases.", "r²SCAN can give a metal moments that are too large, or that the real one lacks, and can choose the wrong order."], "values": {"filled_shells": {"Fe 3d": {"electrons_per_atom": 6.5, "centre_eV": -3.58, "lower_mark_eV": -5.6, "upper_mark_eV": -0.9}, "Pd 4d": {"electrons_per_atom": 9.3, "centre_eV": -3.28, "lower_mark_eV": -5.5, "upper_mark_eV": -1.2}, "Pt 5d": {"electrons_per_atom": 9.1, "centre_eV": -3.5, "lower_mark_eV": -5.7, "upper_mark_eV": -1.2}}, "states_at_the_fermi_level_per_eV_per_atom": 0.53, "mean_states_per_eV_per_atom_in_ranges_from_the_fermi_level": {"−1.5 to 0 eV": 0.89, "−0.3 to 0 eV": 0.59, "0 to 0.3 eV": 0.62, "0 to 1.5 eV": 0.86}, "shares_at_the_fermi_level_percent": {"Fe 3d": 48, "Pd 4d": 18, "Pt 5d": 11, "the rest": 22}, "states_at_the_fermi_level_per_eV_per_atom_of_its_element": {"Fe 3d": 0.68, "Pd 4d": 0.26, "Pt 5d": 0.23}}, "structure": {"cell": {"a": 3.846, "b": 3.889, "c": 7.572}, "sites": [["Fe", "1a", 0, 0, 0], ["Fe", "1c", 0, 0, 0.5], ["Fe", "1f", 0.5, 0.5, 0], ["Pd", "1h", 0.5, 0.5, 0.5], ["Pd", "2r", 0, 0.5, 0.2423], ["Pt", "2s", 0.5, 0, 0.2412]], "relaxed_in": "r²SCAN", "starting_structure": "a calculated one from the Alexandria database"}, "ground_state": {"method": "r²SCAN", "program": "our DFT code", "energy_above_hull_meV_per_atom": 16, "magnetic_order": "ferromagnetic"}, "notes_on_the_results": {"notes": ["Within 1.5 eV of the Fermi level the density of states, per eV and atom and averaged over about 0.1 eV, is highest (1.31) at −1.35 eV. Within 1.5 eV of the Fermi level it is lowest (0.53) at the Fermi level."]}, "run_times": {"this_property": ["Our DFT code, r²SCAN single point with density of states (8 atoms, 405 k-points, 2,601-point k-mesh for the density of states, spin-polarised): 44 s on 16 vCPUs (AMD EPYC)."]}}